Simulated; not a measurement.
{"formula": "RbKZn2P2", "space_group": "P-3m1", "property": "effective masses", "method": {"name": "r²SCAN+rVV10 without spin–orbit coupling or phonons, as the bare bands' conductivity masses, averaged over each edge's carriers at 300 K", "program": "The DFT code and BoltzTraP2 26.3.1", "known_error": "In our tests against HSE06 with spin–orbit coupling, r²SCAN's mean masses were 8% off for the electrons of 12 semiconductors and 13% off for the holes of nine, which were mostly too light."}, "notes": ["A carrier's mass is the harmonic mean over directions.", "The distance to the next band is the least at one k-point, among the states within 0.1 eV of the edge.", "Spin–orbit coupling splits a degenerate valence top, and can make the holes' density-of-states mass lighter.", "The remaining notes are on the crystal's structure and ground state.", "The gap in r²SCAN+rVV10 is typically 20 to 30% too narrow, by our tests."], "caution": "Some of these results are doubtful; see the notes after them.", "structure": {"cell": {"a": 4.059, "c": 10.381}, "sites": [["Rb", "1a", 0, 0, 0], ["K", "1b", 0, 0, 0.5], ["Zn", "2d", "1/3", "2/3", 0.2593], ["P", "2d", "1/3", "2/3", 0.7413]], "relaxed_in": "r²SCAN+rVV10", "starting_structure": "a calculated one from the Open Quantum Materials Database"}, "values": {"electron_mass_mₑ": 0.46, "electron_masses_by_direction_mₑ": {"in the ab plane": 0.41, "along c": 0.63}, "electron_density_of_states_mass_mₑ": 1.1, "effective_density_of_conduction_states_at_300_K_per_cm3": 3.1e+19, "conduction_bottom_at": "M", "distance_to_the_next_conduction_band_eV": 0.78, "hole_mass_mₑ": 0.45, "hole_masses_by_direction_mₑ": {"in the ab plane": 0.31, "along c": 8.5}, "hole_density_of_states_mass_mₑ": 1.3, "effective_density_of_valence_states_at_300_K_per_cm3": 3.6e+19, "valence_top_at": "Γ", "distance_to_the_next_valence_band_eV": 0.0}, "ground_state": {"method": "r²SCAN+rVV10", "program": "dft", "energy_above_hull_meV_per_atom": 0, "magnetic_order": "none"}, "notes_on_the_results": {"notes": ["Two bands meet at the valence top, to within 5 meV.", "HSE06 puts the conduction bottom at Γ, so the electrons' masses may differ from these."]}, "run_times": {"this_property": ["r²SCAN+rVV10 single point with band energies, 2 runs (6 atoms, 72 k-points): 13 s (bands at 159 k-points) and 15 s (bands at 50 k-points) on 4 vCPUs.", "r²SCAN+rVV10 single point with band energies, 4 runs (6 atoms, 72 k-points): from 4 s (bands at 250 k-points) to 7 s (bands at 320 k-points) on 16 vCPUs, summing to 21 s.", "BoltzTraP2, band interpolation and Boltzmann transport (6 atoms, 5 bands, 666 irreducible k-points): 41 s on 4 vCPUs (AMD EPYC).", "Together these used 10 vCPU-minutes."]}}